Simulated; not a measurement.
{"material": "amorphous Si₇₃Al₂₂Ca₅ oxide", "nominal_atomic_percent": {"Al": 7.75, "Ca": 1.76, "O": 64.79, "Si": 25.7}, "how_its_cells_were_made": "The learned potential PET-MAD-S 1.6 cooled 6 melts of about 102 atoms (starting temperature 3800 to 4500 K) at 84 to 99 K/ps, with its pressure corrected to DFT's, to 45% of their starting temperature, and then to 300 K in a few ps. VASP, in r²SCAN+rVV10 without spin, then relaxed each glass's atoms and volume at 0 K. Springs kept the hot anions from pairing. So fast a quench leaves more disorder than a real glass has, and the composition may really crystallise or unmix.", "cell": "Number 4 of 6. One cell's values scatter about the glass's.", "atoms_in_the_cell": {"Al": 8, "Ca": 2, "O": 66, "Si": 26}, "structure": {"method": "A learned potential's quench, last relaxed in r²SCAN+rVV10 by our DFT code.", "cubic_cell_side_angstrom": 11.361, "positions_angstrom": {"Al": [[5.35, 0.41, 3.34], [11.1, 11.31, 2.64], [8.9, 9.07, 6.41], [0.57, 8.67, 2.69], [0.61, 11.2, 0.4], [6.36, 4.25, 5.8], [2.12, 8.05, 7.14], [7.79, 10.54, 9.01]], "Ca": [[5.15, 7.39, 7.11], [7.96, 1.39, 4.57]], "O": [[2.97, 6.81, 6.25], [1.78, 9.16, 10.17], [7.87, 10.18, 5.48], [8.91, 1.32, 6.64], [9.98, 3.5, 10.38], [11.02, 1.02, 8.19], [5.76, 0.34, 5.05], [9.98, 5.64, 0.38], [9.03, 3.42, 3.83], [5.91, 7.25, 10.78], [10.47, 3.32, 1.61], [11.05, 7.75, 10.66], [9.3, 5.4, 8.48], [6.78, 6.41, 8.54], [6.47, 1.58, 2.69], [8.55, 5.9, 3.02], [3.52, 4.4, 11.03], [10.69, 7.52, 3.06], [7.58, 3.83, 1.7], [8.54, 7.36, 10.1], [10.24, 1.27, 3.42], [7.88, 1.52, 0.51], [6.38, 9.15, 1.05], [10.92, 11.18, 5.95], [7.66, 5.18, 6.41], [4.87, 5.15, 6.02], [2.43, 4.38, 5.23], [9.04, 7.84, 1.13], [5.54, 2.84, 0.52], [2.06, 6.55, 10.48], [0.3, 3.54, 3.92], [8.37, 2.98, 8.51], [0.24, 9.84, 1.42], [0.3, 10.07, 3.84], [6.61, 4.22, 4.08], [3.3, 11.04, 9.03], [8.36, 10.67, 1.89], [8.57, 10.73, 10.54], [8.4, 7.6, 7.08], [4.28, 9.28, 10.81], [0.97, 2.34, 6.15], [2.41, 2.03, 3.98], [6.7, 2.62, 6.45], [1.26, 0.72, 1.97], [9.21, 10.32, 7.8], [4.36, 7.52, 1.55], [10.39, 8.69, 5.67], [6.83, 9.07, 9.02], [2.15, 8.07, 2.85], [2.4, 5.76, 1.63], [7.08, 0.65, 8.37], [0.91, 4.33, 11.36], [5.48, 8.98, 5.74], [3.82, 0.33, 2.61], [10.35, 0.48, 0.84], [3.06, 2.59, 1.48], [6.21, 10.14, 3.36], [11.07, 3.57, 8.05], [3.49, 8.54, 8.27], [0.92, 7.51, 8.28], [1.56, 9.34, 6.12], [8.03, 8.41, 3.26], [3.78, 6.18, 3.8], [1.39, 0.62, 10.52], [3.76, 1.83, 10.38], [2.03, 2.07, 8.47]], "Si": [[2.61, 1.04, 9.59], [3.17, 6.91, 2.48], [0.18, 9.76, 5.46], [1.08, 7.7, 9.85], [7.62, 1.91, 7.57], [8.77, 0.17, 0.53], [7.02, 7.59, 9.66], [2.64, 1.41, 2.5], [9.15, 7.35, 2.68], [9.68, 7.13, 11.2], [0.62, 2.27, 7.72], [10.69, 4.19, 0.28], [5.16, 8.3, 0.39], [9.68, 3.87, 8.83], [6.84, 2.44, 1.34], [3.97, 2.92, 0.17], [2.22, 5.27, 0.1], [10.41, 2.88, 3.16], [1.55, 3.09, 4.85], [7.89, 4.44, 3.17], [3.27, 9.51, 9.55], [7.31, 9.5, 2.31], [6.29, 10.14, 5.12], [8.13, 6.12, 7.59], [3.48, 5.61, 5.29], [10.02, 0.26, 7.19]]}}, "density": {"method": "The volume that VASP's r²SCAN+rVV10 gave after the learned potential's quench.", "known_error": "It was 4% from the measured density (root mean square) in 45 oxide glasses and dense films.", "g_per_cm3": 2.36}, "thermal_conductivity": {"method": "Calculated by the harmonic theory of Allen and Feldman, in r²SCAN+rVV10 without spin, by our plane-wave PAW DFT code. That relaxed the cell's atoms again at its volume, to 0.003 eV/Å, and found its force constants by perturbation theory, at 500 eV and Γ. They were interpolated to 4×4×4 wavevectors, with the long-ranged forces of the Born charges. A mode's diffusivity sums its couplings to the others by the heat flux, and we gave that sum's delta function a Gaussian's standard deviation of 1.4 meV, which is four spacings of the lower half of the modes. The modes have Bose–Einstein statistics, and the structure is frozen at every temperature. Anharmonicity, the long free paths of sound waves, any electrons' heat and a film's interfaces are left out.", "known_error": "It usually reads low, and it failed its check on films. For about 55 bulk oxide glasses at room temperature, it gave a median 0.8 of the measured value, and 0.65 to 1.1 for eight in ten. About a quarter of those were measured as diffusivities, which we multiplied by our own heat capacities. For 19 oxide and nitride films the median was 0.8 too, but that range was 0.5 to 1.6, and it predicted the changes between one laboratory's films no better than assuming none. In–Zn and In–Ga–Zn oxides read 0.45 to 0.75, and no oxide of Hf or Zr could be checked. Other temperatures are nearly unchecked, and the cold values can be much lower still, as Si₃N₄'s was at 100 K.", "at_300_k_w_per_m_k": 0.974, "along_x_y_and_z_at_300_k_w_per_m_k": [0.969, 0.968, 0.985], "by_temperature_w_per_m_k": {"100 K": 0.491, "150 K": 0.681, "200 K": 0.811, "250 K": 0.905, "300 K": 0.974, "400 K": 1.07, "500 K": 1.13, "600 K": 1.16}}, "dielectric_response": {"method": "Perturbation theory in r²SCAN+rVV10 by our DFT code, on a shifted 2×2×2 mesh, with the ions' part from the harmonic modes at Γ. One soft mode can dominate that part in a cell.", "known_error": "These weren't themselves checked against measurements. In 356 oxide cells both constants were a median 2% above those of a method in VASP, whose static constant erred by about 25% against measured oxides. That one was 1.6 to 1.8 times too high for five of nine films with much La or Zr, and only 0.4 to 0.6 of the four highest measured constants, those of Nb₂O₅, SrTa₂O₆, LaLuO₃ and a bismuth borate.", "electronic_dielectric_constant": 2.25, "static_dielectric_constant": 4.75, "mean_born_charges_e": {"Al": 2.64, "Ca": 2.31, "O": -1.65, "Si": 3.2}}, "run_times": ["r²SCAN+rVV10 relaxation, perturbation theory with a field and Allen–Feldman sums in our DFT code (102 atoms): 483 s on 16 vCPUs (AMD EPYC)."]}